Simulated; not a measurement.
{"formula": "CsCeS2", "space_group": "R-3m", "property": "dielectric response", "method": {"name": "r²SCAN+rVV10 finite displacements for the vibrations and the Born charges, by forces and Berry phases, and HSE06 perturbation theory for the electronic permittivity, at 0 K, in its magnetic order", "program": "dft", "known_error": "In our tests of this method on magnetic insulators in which HSE06 gave a value, most of them with a U, the electronic permittivity was typically 5% from the measured one (12 crystals, whose mean errors reached 10%), and the static one typically 7% (15, many measured at room temperature, whose mean errors reached 21%)."}, "notes": ["Perturbation theory here doesn't take r²SCAN with spin, so the electronic permittivity is HSE06's, on the same structure.", "The indices and the reflectance, at normal incidence, hold well below the gap and above the vibrations, and the polarisability is by Clausius and Mossotti's relation. A single permittivity is a mean over directions, and the single index and the reflectance follow from the mean electronic permittivity. The principal indices are listed lowest first, and the birefringence is their spread.", "Tensors have x along a and y in the plane of a and b, and a Born tensor is that of the atom at its site's listed position, with a row for each direction of the field.", "The listed frequencies are harmonic, at Γ and transverse, with each degenerate set given once. Stability away from Γ wasn't calculated.", "The remaining notes are on the crystal's structure and ground state.", "r²SCAN leaves the 4f electron of trivalent Ce at the Fermi level, which can make an insulator a metal. A partly filled 4f shell has several states in r²SCAN, and a calculation can end in one that is up to 0.1 eV per atom above the lowest.", "Beside the open 4f shell of trivalent Ce, Eu or Yb, the gap in r²SCAN+rVV10 usually opens at the 4f levels, and was 4 to 8 times too narrow in our tests on five oxides.", "r²SCAN+rVV10 can choose the wrong magnetic order, or give one to a crystal that really has none."], "caution": "Some of these results are doubtful; see the notes after them.", "values": {"static_permittivity": 11.2, "electronic_permittivity": 4.38, "ionic_permittivity": 6.85, "refractive_index": 2.09, "principal_refractive_indices": [1.995, 2.14, 2.14], "birefringence": 0.145, "reflectance_below_the_gap": 0.125, "electronic_polarisability_Å3_per_formula_unit": 15.9, "static_permittivity_tensor": [[12.7, 0, 0], [0, 12.7, 0], [0, 0, 8.23]], "electronic_permittivity_tensor": [[4.58, 0, 0], [0, 4.58, 0], [0, 0, 3.98]], "born_charges_e": [{"site": "Cs", "mean": 1.39, "tensor": [[1.09, 0, 0], [0, 1.09, 0], [0, 0, 2.01]]}, {"site": "Ce", "mean": 3.55, "tensor": [[4.32, 0, 0], [0, 4.32, 0], [0, 0, 2.02]]}, {"site": "S", "mean": -2.47, "tensor": [[-2.7, 0, 0], [0, -2.7, 0], [0, 0, -2.02]]}], "infrared_active_frequencies_cm-1": [58, 103, 171, 220], "permittivity_that_each_adds": [0.11, 0.73, 5.33, 0.69], "other_optical_frequencies_cm-1": [191, 250], "highest_polar_longitudinal_frequency_cm-1": 283}, "structure": {"cell": {"a": 4.258, "c": 24.072}, "sites": [["Cs", "3a", 0, 0, 0], ["Ce", "3b", 0, 0, 0.5], ["S", "6c", 0, 0, 0.2292]], "relaxed_in": "r²SCAN+rVV10", "starting_structure": "a calculated one from the Materials Project"}, "ground_state": {"method": "r²SCAN+rVV10", "program": "dft", "energy_above_hull_meV_per_atom": 0, "magnetic_order": "ferromagnetic", "kind_of_order_is_decided_in_this_method": false}, "notes_on_the_results": {"notes": ["Of the 6.85 that the ions add to the mean permittivity, 5.33 comes from the vibration at 171 cm⁻¹ (kinetic energy 74% S and 25% Ce), 0.73 from that at 103 cm⁻¹ (60% Cs, 25% Ce and 15% S) and 0.69 from that at 220 cm⁻¹ (66% S and 34% Ce). The lowest vibration that adds 0.1 or more is at 58 cm⁻¹ (60% Cs and 33% Ce), and adds 0.11. The polar vibrations' mean frequency, weighted by what each adds and taken over inverse squares, is 152 cm⁻¹.", "The lowest optical vibration's kinetic energy is 60% Cs and 33% Ce, and the highest one's 100% S.", "Where the gap without exact exchange is narrow or closed, as it is here, HSE06's electronic permittivity can be far off.", "The structure's symmetry forbids piezoelectricity.", "For comparison, the crystal was relaxed again and calculated wholly in PBEsol, with a U of 4 eV on Ce, without dispersion forces. Its volume there is 1.8% smaller. Its gap on the k-mesh is then 2.15 eV. That gives a mean electronic permittivity of 5.08 and a static one of 13.4, with the lowest vibration at 56 cm⁻¹. That relaxation, and any run in PBEsol with phonons or Berry phases, count in this record's times, but not in its values.", "The remaining notes are on the crystal's structure and ground state.", "The magnetic order is undecided, since the lowest states are too close to rank with confidence.", "The gap depends on the order: in r²SCAN+rVV10 and on the same k-points, another state, with opposed spins and no net moment, has a gap that is 0.05 eV wider."]}, "run_times": {"this_property": ["r²SCAN+rVV10 finite-difference Γ-point phonons with their ground state (4 atoms, 392 k-points, spin-polarised): 2.9 min on 16 vCPUs (Intel Xeon).", "r²SCAN+rVV10 single point with Berry-phase polarisation (4 atoms, 9×9×9 k-mesh, spin-polarised): 60 s on 4 vCPUs (AMD EPYC).", "r²SCAN+rVV10 single point with Berry-phase polarisation, 4 runs (4 atoms, 9×9×9 k-mesh, spin-polarised): 37 to 49 s each on 16 vCPUs (AMD EPYC), summing to 2.9 min.", "HSE06 single point (4 atoms, 64 k-points, spin-polarised): 41 s on 16 vCPUs (AMD EPYC).", "HSE06 DFPT permittivity and Born charges with their ground state (4 atoms, 64 k-points, 256-point k-mesh for the field's response in a reduced basis, 1,152-point k-mesh for the sum of the electric susceptibility, 3×3×3 k-mesh for the exact exchange in that response, spin-polarised): 19 min on 32 vCPUs (AMD EPYC).", "PBEsol+U single point, 5 runs (4 atoms, spin-polarised): from 4 s (49 k-points, light settings) to 13 s (392 k-points) on 4 vCPUs (AMD EPYC), summing to 33 s.", "PBEsol+U search for the lowest filling of the orbitals, 2 runs (4 atoms, 25 k-points, spin-polarised, light settings): 4 s each on 4 vCPUs (AMD EPYC).", "PBEsol+U relaxation (4 atoms, 81 k-points, spin-polarised, 5 steps): 21 s on 4 vCPUs (AMD EPYC).", "PBEsol+U single point with band energies, 2 runs (4 atoms, 392 k-points, spin-polarised): 14 s (bands at 50 k-points) and 15 s (bands at 8 k-points) on 4 vCPUs (AMD EPYC).", "PBEsol+U DFPT Γ-point phonons, permittivity and Born charges with their ground state (4 atoms, 196 k-points, 256-point k-mesh for the field's response in a reduced basis, 672-point k-mesh for the sum of the electric susceptibility, spin-polarised): 2.1 min on 16 vCPUs (AMD EPYC).", "Together these used 12 vCPU-hours."]}}